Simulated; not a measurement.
{"formula": "CaLaPd8B2", "space_group": "P6/mmm", "property": "plasma frequency and Fermi velocity", "method": {"name": "r²SCAN", "program": "The DFT code and BoltzTraP2 26.3.1", "known_error": "In our tests on 28 metals, its plasma frequencies missed the measured ones by 13% in the median and were mostly too high, most of all in the magnets Fe and FeSn, at 1.7 and 2.6 times the measured."}, "notes": ["BoltzTraP2 interpolated the bands from 95 irreducible k-points. The sums over the Fermi surface are at 300 K, without spin–orbit coupling. The plasma frequency is Drude's, unscreened. All electrons are taken to have one mean free path λ, which isn't calculated. Correlations that make electrons heavier are left out."], "values": {"plasma_frequency_eV": 3.64, "rms_fermi_velocity_1e5_m_per_s": 6.15, "resistivity_times_mean_free_path_1e-16_ohm_m2": 24.1, "lowest_plasma_frequency_eV": 2.61, "highest_plasma_frequency_eV": 5.1, "resistivity_times_mean_free_path_along_best_axis_1e-16_ohm_m2": 12.9, "resistivity_times_mean_free_path_along_worst_axis_1e-16_ohm_m2": 43.0}, "structure": {"cell": {"a": 5.452, "c": 7.55}, "sites": [["Ca", "1a", 0, 0, 0], ["La", "1b", 0, 0, 0.5], ["Pd", "2d", "1/3", "2/3", 0.5], ["Pd", "6i", 0.5, 0, 0.1943], ["B", "2c", "1/3", "2/3", 0]], "relaxed_in": "r²SCAN", "starting_structure": "a calculated one from the Open Quantum Materials Database"}, "ground_state": {"method": "r²SCAN", "program": "dft", "energy_above_hull_meV_per_atom": 0, "magnetic_order": "none"}, "notes_on_the_results": {"notes": ["The plasma frequency is 2.61 eV in the ab plane and 5.10 along c, with a root mean square of 3.64. On their own k-mesh, these sums have 0.22 states per eV and atom at the Fermi level.", "The resistivity times λ is 43.0 × 10⁻¹⁶ Ω m² in the ab plane and 12.9 along c, with a harmonic mean of 24.1."]}, "run_times": {"this_property": ["r²SCAN single point with band energies (12 atoms, 294 k-points, bands at 48 k-points): 20 s on 4 vCPUs (AMD EPYC).", "r²SCAN single point with band energies, 2 runs (12 atoms, 294 k-points): 10 s (bands at 95 k-points) and 29 s (bands at 320 k-points) on 16 vCPUs (AMD EPYC).", "BoltzTraP2, band interpolation and Boltzmann transport, 2 runs (12 atoms, 5 bands): 4 s (48 irreducible k-points) and 4 s (95 irreducible k-points) on 4 vCPUs (Intel Xeon).", "Together these used 12 vCPU-minutes."]}}